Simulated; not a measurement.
{"formula": "Y6PtAs2Se3", "space_group": "C2/m", "property": "optical response and colour of a metal", "method": {"name": "r²SCAN", "program": "dft", "known_error": "In our tests on 21 metals, its reflectance near 633 nm missed the measured one by 4 percentage points in the median, but by 19 to 28 in copper, TiN and AuAl₂, and in an earlier test by 38 in VN."}, "notes": ["The spectrum is that of independent particles, without local fields or spin–orbit coupling. The free electrons' damping isn't calculated, but taken as 0.1 eV. The transitions between bands are smeared by 0.1 eV, and their lifetimes, which would smooth peaks and dips, are left out.", "A reflectance is a flat surface's at normal incidence, and the colour is that of its mirror reflection in daylight. They and ε are means over polarisations. The film is free-standing and has that mean ε, and the sunlight is AM1.5G. The sphere is far smaller than the wavelength, and a value for a range is a mean over photon energy. The dip is the lowest clear local minimum from 390 to 750 nm, and its place is only rough.", "The lowest plasmon is taken as the first energy at which ε₁ rises through zero with an ε₂ under 2, or under 5 if that zero is sharp. The strongest peak of energy loss can lie far higher. Over 8 eV ε₁ often grazes zero, so the plasmon can be many eV wide, and another zero could have counted. Its energy hasn't been tested against measurement."], "values": {"unscreened_plasma_energy_of_free_electrons_eV": 2.51, "least_unscreened_plasma_energy_over_polarisations_eV": 1.86, "polarisation_of_plasmon_and_onset": "in the direction in which the crystal conducts best", "lowest_plasmon_eV": 15.94, "interband_onset_eV": null, "reflectance_percent": {"450 nm": 26, "550 nm": 22, "633 nm": 24, "650 nm": 25}, "permittivity_at_633_nm": {"ε1": 2.5, "ε2": 4.9}, "dip_in_reflectance": {"wavelength_nm": 580, "reflectance_percent": 21}, "interband_ε2": {"0.5 eV": 50, "0.75 eV": 25, "1 eV": 14, "1.25 eV": 9.6, "1.5 eV": 6.2, "2 eV": 4.6, "3 eV": 6.7, "5 eV": 8.2}, "colour_CIELAB": {"L*": 55, "a*": 2, "b*": -6, "C*": 7}, "sunlight_absorbed_by_an_opaque_piece_percent": 60, "daylight_through_a_10_nm_film_percent": 63, "width_of_hyperbolic_range_eV": 0.0, "absorption_of_a_small_sphere_in_water_um2_per_um3": {"400 to 700 nm": 14, "700 to 1350 nm": 15}, "mean_interband_ε2_from_800_to_2500_nm": 18}, "structure": {"cell": {"a": 18.011, "b": 4.067, "c": 8.256, "beta": 103.71}, "sites": [["Y", "4i", 0.1634, 0, 0.0878], ["Y", "4i", 0.1695, 0, 0.5755], ["Y", "4i", 0.4984, 0, 0.7646], ["Pt", "2a", 0, 0, 0], ["As", "4i", 0.3329, 0, 0.6658], ["Se", "2c", 0, 0, 0.5], ["Se", "4i", 0.3303, 0, 0.1687]], "relaxed_in": "r²SCAN", "starting_structure": "a calculated one from the Alexandria database"}, "ground_state": {"method": "r²SCAN", "program": "dft", "energy_above_hull_meV_per_atom": 30, "magnetic_order": "none"}, "notes_on_the_results": {"notes": ["The free electrons' plasma energy is 2.51 eV (2.8 along b, 2.8 at 4° from c and 1.9 nearly perpendicular to the bc plane). The plasmon is given for light polarised in the direction in which the crystal conducts best. That polarisation's ε₁ first rises through zero at 1.65 eV, but with an ε₂ of 4.4 that is too damped to count as a plasmon. With such a loss a zero counts only if its width is under a fifth of its energy, and this one's width is 0.57 eV. The lowest zero that is sharp, or has little loss, is the plasmon at 15.94 eV.", "Up to 8 eV, the mean ε₂ of the transitions between bands has a local peak of 8.8 at 5.3 eV. For light polarised in the direction in which the crystal conducts best, the ε₂ of the transitions between bands is already over 1 at 0.3 eV, the lowest energy that is looked at, so no onset is given. A clear window, in which it stays under 1 just above the plasmon, is looked for only where the plasmon lies under 5 eV.", "At 633 nm, depending on the polarisation, the reflectance runs from 21 to 28%, a contrast of 8 points by the unrounded values.", "Between 0.5 and 5 eV, a small sphere of it in water absorbs with its most prominent peak at 1.50 eV, where its cross-section for each volume is 23 μm² per μm³ and ε is −2.4 + 5.6i for the polarisation that absorbs most. By 5 eV that cross-section has risen further, to 37. The sphere's plasmon needs ε₁ near −3.5 and a small ε₂.", "From 6.18 eV to 6.84 eV, ε₁ is negative for one polarisation and positive for another, and that is the widest of several such stretches. But to count as hyperbolic it has to be larger in size than ε₂ in both, and no such range is 0.05 eV wide. Within that stretch it comes nearest at 6.52 eV, where ε is −0.72 + 7.8i at 46° from a and 0.71 + 7.9i at 32° from c."]}, "run_times": {"this_property": ["r²SCAN single point with independent-particle optics (12 atoms, 240 k-points, 120-point k-mesh for the optics, 199 bands, k·p interpolation between the k-points): 60 s on 16 vCPUs (AMD EPYC)."]}}